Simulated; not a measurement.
{"formula": "LaPd2As2", "space_group": "I4/mmm", "property": "sound speeds, the Debye temperature, and rough estimates of the thermal conductivity", "method": {"name": "Christoffel's equation for sound, starting from the crystal as relaxed in optB86b-vdW", "program": "VASP 6.6.1", "run_in": "optB86b-vdW", "by_quantity": ["Debye temperature, longitudinal speed of sound, transverse speed of sound: optB86b-vdW, from the elastic constants"], "in_general": "The elastic constants, from strained cells in the ground state's own method, give the speeds and the Debye temperature. Cahill's model gives the conductivity of a glass, and Slack's formula a rough one for the crystal, with no scattering calculated and the anharmonicity guessed from Poisson's ratio. In our test on 51 measured crystals, with r²SCAN's elastic constants, Slack's was typically off by a factor of 2.6, either way. The ground state's own program gives the stresses. Our own scripts fit the elastic constants to them, and apply the published formulas."}, "values": {"longitudinal_sound_speed_of_a_polycrystal_in_km/s": 4.35, "shear_sound_speed_of_a_polycrystal_in_km/s": 2.12, "Debye_mean_of_the_sound_speeds_in_km/s": 2.37, "highest_sound_speed_in_any_direction_in_km/s": 4.55, "lowest_sound_speed_in_any_direction_in_km/s": 1.72, "acoustic_impedance_of_a_polycrystal_in_MRayl": 37.3, "Debye_temperature_from_the_elastic_constants_in_K": 262, "least_lattice_thermal_conductivity_at_300_K_by_Cahill's_model_in_W/(m_K)": 0.62, "lattice_thermal_conductivity_at_300_K_by_Slack's_formula_in_W/(m_K)": null}, "structure": {"cell": {"a": 4.321, "c": 10.404}, "sites": [["La", "2a", 0, 0, 0], ["Pd", "4d", 0, 0.5, 0.25], ["As", "4e", 0, 0, 0.3793]], "relaxed_in": "optB86b-vdW", "starting_structure": "a calculated one from the Materials Project"}, "notes_on_the_results": {"notes": ["Sound, from the elastic constants by VASP's optB86b-vdW: in a polycrystal 4.35 km/s lengthwise and 2.12 in shear, from a bulk modulus of 111 GPa, a shear modulus of 38.5 GPa and a density of 8.57 g/cm³. Its acoustic impedance is 37.3 MRayl.", "The three waves' speeds in km/s are 4.36, 2.39 and 1.88 along a; 4.24, 2.39 and 2.39 along c. Over all directions they range from 1.72 to 4.55.", "Debye temperature: 262 K, from a mean speed of 2.37 km/s, which is over the single crystal's directions and weights the slowest waves most.", "Cahill's model gives 0.62 W/(m K) at 300 K for the conductivity that its lattice would have as a glass, which is roughly the least that it could have.", "In optB86b-vdW it is a metal, whose electrons carry and scatter heat, so Slack's estimate is left out."]}, "run_times": {"this_calculation": ["The learned potential PET-OMat, finite-difference Hessian to precondition DFT's relaxation, 4 runs (5 atoms): 10 to 11 s each on 4 vCPUs (AMD EPYC), summing to 42 s.", "VASP, optB86b-vdW relaxation in a fixed cell for the elastic constants, 4 runs (5 atoms, 16×16×16 k-mesh): from 11 min (2 steps) to 1.7 h (5 steps) on 16 vCPUs (AMD EPYC), summing to 3.7 h.", "Together these used 60 vCPU-hours."]}}